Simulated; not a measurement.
{"formula": "Y3Fe2Ga3O12", "space_group": "Ia-3d", "property": "band gap", "method": {"name": "HSE06, without phonons or spin–orbit coupling", "program": "dft", "known_error": "In our tests on 44 magnetic insulators of 3d metals, HSE06 missed the measured gap, mostly an edge of absorption, by 0.7 eV on average, and was usually too wide."}, "notes": ["Excitations within a partly filled d shell can absorb light far below this gap.", "The remaining notes are on the crystal's structure and ground state.", "r²SCAN+U can choose the wrong magnetic order, or give one to a crystal that really has none."], "structure": {"cell": {"a": 12.343}, "sites": [["Y", "24c", 0.125, 0, 0.25], ["Fe", "16a", 0, 0, 0], ["Ga", "24d", 0.375, 0, 0.25], ["O", "96h", 0.0278, 0.0569, 0.6517]], "relaxed_in": "r²SCAN+U (U = 2.5 eV on Fe)", "starting_structure": "a calculated one from the Materials Project"}, "values": {"band_gap_eV": 4.06, "gap_type": "direct", "valence_top_at": "Γ", "conduction_bottom_at": "Γ", "least_direct_gap_eV": 4.06, "sizes_of_the_largest_moments_within_atomic_spheres_μB": {"Fe": 4.09}}, "ground_state": {"method": "r²SCAN+U", "program": "dft", "energy_above_hull_meV_per_atom": 0, "band_gap_eV": 3.0, "magnetic_order": "antiferromagnetic"}, "notes_on_the_results": {"notes": ["The valence bands are as high at N, to within 0.01 eV."]}, "run_times": {"this_property": ["HSE06 single point (80 atoms, 2×2×2 k-mesh, spin-polarised): 56 s on 32 vCPUs (AMD EPYC)."]}}